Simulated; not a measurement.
{"formula": "Cu2In2TeS3", "space_group": "C2", "property": "quasiparticle band gap", "method": {"name": "G₀W₀ from r²SCAN with the DFT code's correction for the incomplete basis, without phonons or spin–orbit coupling, but for the values that name the coupling", "program": "The DFT code, with the basis correction from", "known_error": "In our tests on 40 compounds of Cu, G₀W₀ from r²SCAN with the basis correction and the self-energy's diagonal alone missed 26 measured band gaps by 0.3 eV on average (by 14% in the median) and by 0.8 at worst, and was too wide in 6 and too narrow in 20. It lay from 0.19 eV below to 0.78 eV above the 14 measured optical gaps, which excitons can lower, and differed from them by 7% in the median. Spin–orbit coupling was included in those tests."}, "notes": ["For the gap with spin–orbit coupling, each band edge is moved as the coupling moves it in r²SCAN."], "structure": {"cell": {"a": 12.778, "b": 5.715, "c": 5.678, "beta": 116.22}, "sites": [["Cu", "4c", 0.1382, 0, 0.415], ["In", "4c", 0.1297, 0.4597, 0.8648], ["Te", "2a", 0, 0.7695, 0], ["S", "2b", 0, 0.1974, 0.5], ["S", "4c", 0.2498, 0.7282, 0.7255]], "relaxed_in": "r²SCAN", "starting_structure": "a calculated one from the Open Quantum Materials Database"}, "values": {"band_gap_eV": 0.9, "gap_type": "direct", "valence_top_at": "Γ", "conduction_bottom_at": "Γ", "least_direct_gap_eV": 0.9, "numerical_error_eV": 0.25, "quasiparticle_weight_at_valence_top": 0.66, "quasiparticle_weight_at_conduction_bottom": 0.73, "gap_between_the_same_states_in_r²SCAN_eV": 0.34, "gap_between_the_same_states_with_bare_exchange_eV": 8.4, "band_gap_with_spin_orbit_eV": 0.89, "least_direct_gap_with_spin_orbit_eV": 0.89}, "ground_state": {"method": "r²SCAN", "program": "dft", "energy_above_hull_meV_per_atom": 29, "band_gap_eV": 0.34, "band_gap_with_spin_orbit_eV": 0.32, "magnetic_order": "none"}, "notes_on_the_results": {"notes": ["On 96 k-points, with the screening and the empty bands cut off at 100 eV, G₀W₀'s gap is an unconverged 0.46 eV between the final edge states. Extrapolating the mesh, from 30 and 96 points, changes that by +0.05 eV. The DFT code's own correction for the incomplete basis, taken from two further runs on that finer mesh, one without it and one with it and with the program's own choice of bands and screening cutoff, changes it by +0.39 eV. The numerical error is about ±0.25 eV, mostly from the basis. The basis's share of that error isn't measured for this crystal, but is taken as 40% of the correction, and at least 0.25 eV.", "The compact d levels of Cu converge very slowly with the basis in GW, so where they form a band edge, the gap rests on the DFT code's correction for that basis, and may be off by a few tenths of an eV.", "Spin–orbit coupling changes r²SCAN's gap by under 0.02 eV.", "With the coupling, r²SCAN's least direct gap is 0.32 eV. Its bands are taken not to be inverted, since the states on the gap's two sides don't exchange their weights on the elements.", "As is usual, this G₀W₀ takes only the self-energy's diagonal, and linearises the quasiparticle equation. The weights Z are from the runs without the basis correction.", "The DFT code gives the quasiparticle levels and their correction for the basis, and our own scripts extrapolate them in k-points and interpolate them onto a denser mesh of k-points."]}, "run_times": {"this_property": ["G₀W₀@r²SCAN quasiparticle energies with their ground state (8 atoms, 30 k-points, 471 bands, 100 eV screening cutoff): 50 s on 4 vCPUs (AMD EPYC).", "G₀W₀@r²SCAN quasiparticle energies with their ground state (8 atoms, 96 k-points, 471 bands, 100 eV screening cutoff): 43 s on 60 vCPUs (Intel Xeon).", "r²SCAN single point with band energies, 3 runs (8 atoms): from 10 s (75 k-points, bands at 8 k-points) to 15 s (128 k-points, bands at 33 k-points) on 4 vCPUs (AMD EPYC), summing to 36 s.", "G₀W₀@r²SCAN quasiparticle energies without the basis correction, with their ground state (8 atoms, 96 k-points, 471 bands, 100 eV screening cutoff): 4.0 min on 4 vCPUs (Intel Xeon).", "G₀W₀@r²SCAN quasiparticle energies with the basis correction, with their ground state (8 atoms, 96 k-points, 292 bands, 100 eV screening cutoff): 3.8 min on 4 vCPUs (Intel Xeon).", "r²SCAN+SOC single point with band energies, 2 runs (8 atoms, 75 k-points): 12 s (bands at 8 k-points) and 19 s (with a search for the band edges over many further k-points) on 16 vCPUs (AMD EPYC).", "Together these used 88 vCPU-minutes."]}}